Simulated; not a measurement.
{"formula": "Ba4Eu4Zn3PtO15", "space_group": "P6_3mc", "property": "effective masses", "method": {"name": "r²SCAN without spin–orbit coupling or phonons, as the bare bands' conductivity masses, averaged over each edge's carriers at 300 K", "program": "The DFT code and BoltzTraP2 26.3.1"}, "notes": ["A carrier's mass is the harmonic mean over directions.", "The distance to the next band is the least at one k-point, among the states within 0.1 eV of the edge.", "A density-of-states mass is that of one band with both spins which would hold as many carriers.", "The moments are held in their order, which a real crystal may have lost at 300 K. Another order, even of nearly the same energy, can halve or double a heavy mass.", "Values are capped at 50 mₑ. A heavier mass is only rough, and the interpolation's noise can make it far too light.", "The remaining notes are on the crystal's structure and ground state.", "r²SCAN puts Eu's filled 4f levels too high, which narrows the gap of a compound of divalent Eu or closes it, and its volume can be 5% too small. It also binds trivalent Eu too weakly, by about 0.6 eV for each Eu atom beyond its usual error, in our test against measurement.", "The ground state's band edges weren't searched for again with spin–orbit coupling, so its gap with that may be too wide. The ground state's two gaps alone don't show whether spin–orbit coupling has inverted the bands.", "Beside the open 4f shell of trivalent Ce, Eu or Yb, the gap in r²SCAN usually opens at the 4f levels, and was 4 to 8 times too narrow in our tests on five oxides.", "r²SCAN can choose the wrong magnetic order, or give one to a crystal that really has none."], "caution": "Some of these results are doubtful; see the notes after them.", "structure": {"cell": {"a": 11.644, "c": 6.744}, "sites": [["Ba", "2b", "1/3", "2/3", 0], ["Ba", "6c", 0.1714, 0.8286, 0.3245], ["Eu", "2a", 0, 0, 0.5012], ["Eu", "6c", 0.4791, 0.5209, 0.6745], ["Zn", "6c", 0.1721, 0.8279, 0.8379], ["Pt", "2b", "1/3", "2/3", 0.4805], ["O", "6c", 0.0837, 0.9163, 0.7342], ["O", "6c", 0.2509, 0.7491, 0.653], ["O", "6c", 0.4162, 0.5838, 0.3195], ["O", "12d", 0.0572, 0.3961, 0.9663]], "relaxed_in": "r²SCAN", "starting_structure": "a measured one from the Crystallography Open Database"}, "values": {"electron_mass_mₑ": "over 50", "electron_masses_by_direction_mₑ": {"in the ab plane": "over 50", "along c": "over 50"}, "electron_density_of_states_mass_mₑ": 15, "effective_density_of_conduction_states_at_300_K_per_cm3": 1.4e+21, "conduction_bottom_at": "Γ", "distance_to_the_next_conduction_band_of_its_spin_eV": 0.0, "distance_to_the_conduction_bottom_of_the_other_spin_eV": 2.84, "hole_mass_mₑ": 19, "hole_masses_by_direction_mₑ": {"in the ab plane": 20, "along c": 18}, "hole_density_of_states_mass_mₑ": 7.2, "effective_density_of_valence_states_at_300_K_per_cm3": 4.8e+20, "valence_top_at": "L", "distance_to_the_next_valence_band_of_its_spin_eV": 0.0, "distance_to_the_valence_top_of_the_other_spin_eV": 0.2}, "ground_state": {"method": "r²SCAN", "program": "dft", "energy_above_hull_meV_per_atom": 7, "magnetic_order": "ferromagnetic", "kind_of_order_is_decided_in_this_method": false}, "notes_on_the_results": {"notes": ["Spin–orbit coupling, which is left out, takes much of r²SCAN's gap, so the real masses may be far from these, and even several times lighter.", "Electrons, whose edge lies at Γ: 66 mₑ in the ab plane and 79 along c, with a harmonic mean of 70. Their density-of-states mass, that of one band with both spins which would hold as many carriers as all their valleys do, is 14.9 mₑ. Two bands of one spin meet at the edge, to within 5 meV. The other spin's edge lies about 2.84 eV higher.", "HSE06 puts the conduction bottom at M, so the electrons' masses may differ from these.", "The gap of these bands, 0.12 eV, is well under HSE06's, 1.98, so their edges may be other states than the real ones, or have other shapes.", "The remaining notes are on the crystal's structure and ground state.", "Its Eu has a moment of about 6 μB, which marks it as trivalent, or nearly so. The real trivalent ion has no moment in its ground state, since its orbital moment, which is left out here, cancels its spin. r²SCAN also puts its one empty majority-spin 4f level at or just above the Fermi level, which closes any real gap or makes it far too narrow.", "The magnetic order is undecided, since an order that lay near or below parallel spins in rougher runs has no final run on this structure.", "A distortion to a lower symmetry shifts atoms by up to 0.04 Å, which is averaged out in the structure that is given."], "on_the_method": {"known_error": "We have no test on magnets or on bands as narrow as its electrons' and holes', whose masses depend strongly on the functional, and whose real carriers often hop as small polarons."}}, "run_times": {"this_property": ["r²SCAN single point with band energies, 11 runs (54 atoms, 96 k-points, spin-polarised): from 4.4 min (bands at 23 k-points) to 15 min (bands at 76 k-points) on 16 vCPUs, summing to 73 min.", "BoltzTraP2, band interpolation and Boltzmann transport (54 atoms, 28 bands, 146 irreducible k-points): 7 s on 4 vCPUs (AMD EPYC).", "Together these used 20 vCPU-hours."]}}